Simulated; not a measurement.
{"formula": "Tl9ScTe6", "space_group": "I4/m", "property": "orbital make-up of the electronic states", "method": {"name": "r²SCAN+rVV10, with Löwdin's projections of the states", "program": "our DFT code", "known_error": "In our tests on 61 crystals, our DFT code and VASP agreed within 0.05 eV on a centre and 1 point on a share nine times in ten, but another choice of orbitals often changes a share by 10 to 60% of itself, and typically moves a centre by 0.1 eV, or by 0.3 for an early metal's d and 0.7 for a metal's p."}, "notes": ["Our DFT code projects the states on free atoms' orbitals, made orthogonal by Löwdin's method, and our own script averages over energy, so counts and shares are approximate.", "A shell's centre is the mean energy of the middle 80% of its filled states, over all its element's atoms, and its marks are the means around their 10% and 90% points. Its count includes its share of the bonds, so a formally empty shell has one too.", "Energies are from the valence-band top, and states are counted down to −17 eV. A shell may have gaps between its marks, so its centre is a mean and needn't be a level. Weight in a distant band can pull a mark far out, and the centre too.", "The shares of the highest filled and the lowest empty state are means over any states that are degenerate with them. Those within 0.3 eV can differ, since a flatter band nearby can outweigh that state.", "The rest of the states lies in shells that aren't named, such as most elements' outer s, or in no orbital, as between the atoms. Most metals' empty p shells aren't projected on, so their neighbours' counts and shares take in part of that weight.", "The d shell of Sc is wide enough to take in part of the neighbours' states, so its weight in the filled states can be too high.", "These states are calculated without spin–orbit coupling, which would split Te 5p and Tl 6p.", "The remaining notes are on the crystal's structure and ground state.", "Without spin–orbit coupling, a narrow gap in r²SCAN+rVV10 of a compound of Sb, Te, Hg or Tl can be too wide as well as too narrow.", "With spin–orbit coupling a gap in r²SCAN+rVV10 is usually too narrow, so it needn't be nearer the real one than the gap without."], "values": {"filled_shells": {"Tl 6s": {"electrons_per_atom": 1.8, "centre_eV": -5.21, "lower_mark_eV": -7.3, "upper_mark_eV": -1.3}, "Tl 6p": {"electrons_per_atom": 1.2, "centre_eV": null, "lower_mark_eV": null, "upper_mark_eV": -1.2}, "Sc 3d": {"electrons_per_atom": 1.6, "centre_eV": -2.16, "lower_mark_eV": null, "upper_mark_eV": -0.9}, "Te 5s": {"electrons_per_atom": 1.7, "centre_eV": -10.71, "lower_mark_eV": -12.0, "upper_mark_eV": -7.7}, "Te 5p": {"electrons_per_atom": 4.4, "centre_eV": -2.03, "lower_mark_eV": -5.0, "upper_mark_eV": -0.7}}, "shares_within_0.3_eV_of_the_valence_band_top_percent": {"Te 5p": 58, "Tl 6s": 27, "Tl 6p": 12, "Te 5s": 1, "Sc 3d": 1, "the rest": 1}, "shares_within_0.3_eV_of_the_conduction_band_bottom_percent": {"Tl 6p": 56, "Sc 3d": 23, "Te 5s": 7, "Te 5p": 6, "Tl 6s": 3, "the rest": 3}, "shares_of_the_highest_filled_state_percent": {"Te 5p": 51, "Tl 6s": 31, "Tl 6p": 13, "Te 5s": 3, "the rest": 1}, "shares_of_the_lowest_empty_state_percent": {"Tl 6p": 72, "Te 5s": 9, "Tl 6s": 7, "Sc 3d": 6, "Te 5p": 3, "the rest": 4}}, "structure": {"cell": {"a": 8.823, "c": 13.041}, "sites": [["Tl", "2a", 0, 0, 0], ["Tl", "16i", 0.1504, 0.3574, 0.3394], ["Sc", "2b", 0, 0, 0.5], ["Te", "4e", 0, 0, 0.2733], ["Te", "8h", 0.1853, 0.3555, 0]], "relaxed_in": "r²SCAN+rVV10", "starting_structure": "a calculated one, made by putting other elements into a structure from the Materials Project or the Crystallography Open Database and relaxing it with the learned potential PET-OMat"}, "ground_state": {"method": "r²SCAN+rVV10", "program": "our DFT code", "energy_above_hull_meV_per_atom": 2, "magnetic_order": "none"}, "notes_on_the_results": {"notes": ["Part of Tl 6p lies far down, among the s bands, which pull its lower mark down to −10.9 eV, and can pull its centre too, which comes out at −4.17 eV, so neither is given as a value.", "Part of Sc 3d lies far down, among the s bands, which pull its lower mark down to −6.9 eV, so that isn't given as a value."]}, "run_times": {"this_property": ["Our DFT code, r²SCAN+rVV10 single point with density of states (16 atoms, 5×5×5 k-mesh, 9×9×9 k-mesh for the density of states): 1.9 min on 16 vCPUs (Intel Xeon)."]}}